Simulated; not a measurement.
{"material": "amorphous Sc₀.₇Ga₀.₃O₁.₅ on InGaAs₂", "family": "amorphous insulators on silicon, germanium and other cubic channels", "design": {"channel": "InGaAs2", "host": "Sc", "guest": "Ga", "share": 0.3, "nitrogen": 0}, "what": "one periodic stack of amorphous Sc₀.₇Ga₀.₃O₁.₅ and InGaAs₂(001), with two interfaces", "formula": "Ga42In24Sc42As40O102", "method": "A stack is periodic, with two abrupt interfaces on InGaAs₂(001), and has no native oxide, interlayer, hydrogen or fixed charge. Both of the channel's faces end in Ga and In. The insulator has just enough extra anions to take the electrons of the faces' cut bonds. The channel is an unstrained, ordered cell of eight atoms, and not a random alloy. The insulator was melted and quenched between the faces by the learned potential PET-MAD, with every mass set to 25 u, under restraints that keep the channel whole, its back bonds free of anions, the anions apart and the film unpolarised. Then r²SCAN relaxed it for up to about eight steps at one k-point, with the channel's inner planes held, and lined up the two sides by the potentials at their atoms. The insulator's edges are medians over 6 cells of the glass alone, which PET-MAD quenched and r²SCAN relaxed. They are from PBE0 with 1/ε∞ of exact exchange, in one snapshot of PET-MAD's zero-point and 300 K vibrations. The channel's edges are HSE06's at r²SCAN's lattice, with the valence edge raised as spin–orbit coupling raises r²SCAN's. The code is our DFT code, but for the channel's lattice and spin–orbit shift and the glass's ε∞, which are VASP's.", "check_against_measurements": {"summary": "This method failed its check, against internal photoemission from one group on 12 channels and photoemission from seven groups on silicon. Between channels, a change in the insulator's conduction edge over the channel's valence edge was 0.68 eV off (root mean square), where 0.5 was allowed and predicting no change gives 0.70. A change of insulator was 0.69 eV off for electrons, against 0.64, and 0.87 for holes, against 0.92. Without silica, both were about twice as far off as predicting no change. Against internal photoemission, the conduction edges of insulators other than silica lay 0.5 eV too low on silicon, on average, and 0.5 eV too high on germanium. Barriers for holes were 0.7 eV too high on average, and Al₂O₃'s and HfO₂'s on silicon 0.9 to 2.3 eV too high. Nine of the alloy channels weren't compared, SiGe among them. The channel's gap, which the barrier for electrons subtracts, is unchecked, as are the density, the permittivity and the bonds.", "properties": {}}, "caveats": ["The potential feels no long-range field, and it sets where the ions near the interface end up, and so the interface's dipole. Melting eight pairs again in r²SCAN moved their mean barriers by up to 0.7 eV, and the standard errors leave that out.", "A stack has a gap if r²SCAN gives it over 0.3 eV at its one k-point. The others are averaged in, and the mean is unsound if they are the majority.", "By our own rule, a cell is partly crystallised if its cations' strongest Bragg peak is over half a perfect crystal's. Glassy ones have 0.15 to 0.4 of it, and some lie between.", "The hybrid's gaps of these glasses can miss those of real films by about 2 eV either way. Silica's is 9.9 eV against a measured 8.9 (Afanas'ev and Stesmans, 2000)."], "this_stack": {"electron_barrier_ev": 2.496, "hole_barrier_ev": 2.694, "r2scan_gap_at_one_k_point_ev": 1.434}, "mean_of_all_stacks": {"electron_barrier_ev": 2.447, "hole_barrier_ev": 2.742, "percent_with_a_gap": 100.0}, "partly_crystallised": false, "strongest_bragg_peak_of_the_cations": 0.197, "mean_atom_of_the_channel_faces": {"bonds_to_insulator_anions": 2.25, "bonds_to_insulator_cations": 0.562, "bonds_along_the_face": 0.0, "share_with_under_four_bonds": 0.0}, "largest_force_left_ev_angstrom": 0.109, "quench_ps": 13.8, "structure_from_learned_potential": {"lattice_angstrom": [[11.782, 0.0, 0.0], [0.0, 11.782, 0.0], [0.0, 0.0, 32.863]], "sites_fractional": [["Ga", 0.0238, 0.0353, 0.4517], ["In", 0.2562, 0.2148, 0.4402], ["Ga", 0.0157, 0.5308, 0.4439], ["In", 0.2334, 0.7701, 0.4499], ["Ga", 0.5115, 0.9566, 0.4393], ["In", 0.7708, 0.2669, 0.449], ["Ga", 0.4881, 0.5241, 0.4525], ["In", 0.7391, 0.7225, 0.461], ["As", 0.1203, 0.3675, 0.4033], ["As", 0.4122, 0.1136, 0.4016], ["As", 0.107, 0.8901, 0.4029], ["As", 0.367, 0.6288, 0.4042], ["As", 0.6145, 0.3858, 0.4103], ["As", 0.8915, 0.1338, 0.4034], ["As", 0.6409, 0.849, 0.399], ["As", 0.8825, 0.6366, 0.4051], ["Ga", 0.0031, 0.2535, 0.3572], ["In", 0.2541, 0.0009, 0.3584], ["Ga", 0.0007, 0.7573, 0.3585], ["In", 0.2484, 0.4965, 0.3584], ["Ga", 0.5081, 0.2567, 0.3591], ["In", 0.755, 0.0023, 0.3586], ["Ga", 0.4974, 0.7429, 0.3589], ["In", 0.7514, 0.5019, 0.3598], ["As", 0.1151, 0.125, 0.3137], ["As", 0.385, 0.375, 0.3137], ["As", 0.1151, 0.625, 0.3137], ["As", 0.385, 0.875, 0.3137], ["As", 0.6151, 0.125, 0.3137], ["As", 0.885, 0.375, 0.3137], ["As", 0.6151, 0.625, 0.3137], ["As", 0.885, 0.875, 0.3137], ["Ga", 0.0, 0.0, 0.2689], ["In", 0.25, 0.25, 0.2689], ["Ga", 0.0, 0.5, 0.2689], ["In", 0.25, 0.75, 0.2689], ["Ga", 0.5, 0.0, 0.2689], ["In", 0.75, 0.25, 0.2689], ["Ga", 0.5, 0.5, 0.2689], ["In", 0.75, 0.75, 0.2689], ["As", 0.1151, 0.375, 0.2241], ["As", 0.385, 0.125, 0.2241], ["As", 0.1151, 0.875, 0.2241], ["As", 0.385, 0.625, 0.2241], ["As", 0.6151, 0.375, 0.2241], ["As", 0.885, 0.125, 0.2241], ["As", 0.6151, 0.875, 0.2241], ["As", 0.885, 0.625, 0.2241], ["Ga", 0.0, 0.25, 0.1793], ["In", 0.25, 0.0, 0.1793], ["Ga", 0.0, 0.75, 0.1793], ["In", 0.25, 0.5, 0.1793], ["Ga", 0.5, 0.25, 0.1793], ["In", 0.75, 0.0, 0.1793], ["Ga", 0.5, 0.75, 0.1793], ["In", 0.75, 0.5, 0.1793], ["As", 0.1151, 0.125, 0.1344], ["As", 0.385, 0.375, 0.1344], ["As", 0.1151, 0.625, 0.1344], ["As", 0.385, 0.875, 0.1344], ["As", 0.6151, 0.125, 0.1344], ["As", 0.885, 0.375, 0.1344], ["As", 0.6151, 0.625, 0.1344], ["As", 0.885, 0.875, 0.1344], ["Ga", 0.0073, 0.0017, 0.0882], ["In", 0.2448, 0.2521, 0.0889], ["Ga", 0.9954, 0.5038, 0.0887], ["In", 0.2492, 0.751, 0.0866], ["Ga", 0.5061, 0.9998, 0.09], ["In", 0.7435, 0.2542, 0.0901], ["Ga", 0.4898, 0.5107, 0.0902], ["In", 0.7529, 0.7496, 0.0886], ["As", 0.107, 0.3769, 0.044], ["As", 0.3915, 0.1287, 0.0475], ["As", 0.1301, 0.8892, 0.0388], ["As", 0.3749, 0.6199, 0.0384], ["As", 0.6162, 0.3978, 0.048], ["As", 0.8767, 0.1228, 0.0453], ["As", 0.6264, 0.8825, 0.0431], ["As", 0.8868, 0.629, 0.0425], ["Ga", 0.956, 0.2758, 0.0051], ["In", 0.3099, 0.9836, 0.9949], ["Ga", 0.0113, 0.7529, 0.9995], ["In", 0.2298, 0.486, 0.9895], ["Ga", 0.476, 0.2926, 0.0114], ["In", 0.7959, 0.967, 0.9963], ["Ga", 0.5122, 0.7486, 0.0027], ["In", 0.7349, 0.5179, 0.9954], ["O", 0.5994, 0.5953, 0.776], ["O", 0.6616, 0.0555, 0.7208], ["O", 0.0939, 0.284, 0.5328], ["O", 0.2815, 0.7462, 0.6975], ["O", 0.5807, 0.5549, 0.591], ["O", 0.0529, 0.8441, 0.8984], ["Sc", 0.6104, 0.0134, 0.6644], ["O", 0.304, 0.3179, 0.4881], ["O", 0.8368, 0.0251, 0.9378], ["O", 0.981, 0.1064, 0.6489], ["O", 0.4237, 0.4974, 0.7229], ["Ga", 0.0967, 0.3638, 0.7889], ["Ga", 0.8589, 0.1665, 0.917], ["O", 0.5549, 0.0233, 0.874], ["O", 0.5475, 0.279, 0.5699], ["Ga", 0.4114, 0.6751, 0.8727], ["Sc", 0.702, 0.2139, 0.7479], ["Ga", 0.466, 0.7894, 0.4931], ["Sc", 0.9634, 0.5751, 0.7627], ["Sc", 0.3712, 0.77, 0.5753], ["Sc", 0.3534, 0.855, 0.6589], ["O", 0.0795, 0.2126, 0.7695], ["Ga", 0.9482, 0.2626, 0.7419], ["Sc", 0.1912, 0.4722, 0.8818], ["O", 0.1197, 0.8185, 0.4992], ["Sc", 0.6801, 0.88, 0.5405], ["O", 0.0172, 0.8224, 0.6467], ["Ga", 0.9726, 0.4019, 0.937], ["O", 0.7374, 0.5961, 0.509], ["Sc", 0.1593, 0.7271, 0.91], ["Ga", 0.6211, 0.1445, 0.5853], ["O", 0.2111, 0.3898, 0.8231], ["Sc", 0.2719, 0.5763, 0.7047], ["O", 0.4293, 0.1789, 0.8201], ["O", 0.1203, 0.4576, 0.9376], ["O", 0.4373, 0.9853, 0.6817], ["O", 0.5028, 0.2968, 0.8869], ["Ga", 0.506, 0.3652, 0.7163], ["O", 0.8373, 0.2201, 0.7079], ["O", 0.2832, 0.3289, 0.8944], ["Sc", 0.4012, 0.3309, 0.5382], ["O", 0.636, 0.596, 0.6763], ["O", 0.6178, 0.8272, 0.8177], ["O", 0.6794, 0.4751, 0.9345], ["O", 0.6905, 0.0957, 0.8027], ["O", 0.5788, 0.9118, 0.4897], ["O", 0.3003, 0.1632, 0.6419], ["Sc", 0.8629, 0.085, 0.8243], ["Sc", 0.1568, 0.4077, 0.4967], ["O", 0.011, 0.7084, 0.5588], ["O", 0.6753, 0.3326, 0.8293], ["O", 0.8658, 0.4814, 0.5665], ["O", 0.5533, 0.6662, 0.4709], ["Ga", 0.6241, 0.3324, 0.9261], ["Sc", 0.4673, 0.932, 0.9187], ["O", 0.3619, 0.0666, 0.9394], ["O", 0.8814, 0.6353, 0.6252], ["O", 0.3175, 0.9176, 0.5972], ["O", 0.2019, 0.9527, 0.6684], ["Sc", 0.4212, 0.5719, 0.7781], ["O", 0.5434, 0.2468, 0.9633], ["O", 0.3839, 0.874, 0.4545], ["O", 0.3476, 0.3962, 0.5955], ["O", 0.7024, 0.1338, 0.6337], ["O", 0.5313, 0.7633, 0.5462], ["O", 0.4465, 0.4545, 0.8172], ["O", 0.7678, 0.5526, 0.8351], ["O", 0.4224, 0.8524, 0.9725], ["O", 0.1507, 0.1081, 0.4754], ["Ga", 0.8483, 0.4755, 0.6224], ["O", 0.2438, 0.4133, 0.6745], ["Sc", 0.0759, 0.443, 0.6724], ["Sc", 0.613, 0.4888, 0.8322], ["O", 0.3791, 0.8322, 0.8805], ["Sc", 0.9196, 0.6056, 0.8602], ["Sc", 0.7381, 0.7025, 0.7946], ["O", 0.3489, 0.3462, 0.9812], ["O", 0.5511, 0.6103, 0.8743], ["O", 0.8973, 0.8342, 0.9735], ["O", 0.9271, 0.4451, 0.887], ["O", 0.9384, 0.0105, 0.497], ["O", 0.6167, 0.8294, 0.9115], ["Sc", 0.9927, 0.8796, 0.5318], ["Sc", 0.5784, 0.4003, 0.6158], ["O", 0.4857, 0.4655, 0.5058], ["O", 0.1107, 0.6323, 0.8558], ["O", 0.4727, 0.9731, 0.7762], ["O", 0.699, 0.0505, 0.5493], ["Ga", 0.3002, 0.0661, 0.6877], ["O", 0.6567, 0.3884, 0.73], ["O", 0.9102, 0.7042, 0.8087], ["O", 0.9367, 0.3779, 0.6529], ["Ga", 0.1611, 0.1409, 0.5335], ["O", 0.2969, 0.601, 0.8991], ["Sc", 0.1884, 0.7091, 0.8017], ["Sc", 0.9487, 0.8526, 0.7759], ["Sc", 0.8622, 0.0957, 0.5458], ["O", 0.6874, 0.8623, 0.652], ["O", 0.3699, 0.7039, 0.8162], ["O", 0.1143, 0.6841, 0.9652], ["Sc", 0.6678, 0.6616, 0.9166], ["O", 0.2291, 0.5042, 0.5357], ["Ga", 0.36, 0.0702, 0.5953], ["Sc", 0.3936, 0.877, 0.8178], ["O", 0.8307, 0.7038, 0.8994], ["O", 0.8117, 0.6014, 0.7439], ["O", 0.0646, 0.7224, 0.7561], ["O", 0.2839, 0.1039, 0.7414], ["O", 0.9831, 0.4414, 0.4882], ["Ga", 0.6611, 0.9064, 0.8646], ["O", 0.1425, 0.5961, 0.4683], ["O", 0.45, 0.7438, 0.6293], ["O", 0.0303, 0.4096, 0.7352], ["Sc", 0.1346, 0.0312, 0.7721], ["Sc", 0.0605, 0.9913, 0.624], ["Ga", 0.425, 0.1208, 0.7677], ["Sc", 0.3836, 0.2415, 0.9327], ["Sc", 0.5959, 0.1818, 0.8515], ["Sc", 0.8468, 0.3526, 0.8388], ["O", 0.6239, 0.6653, 0.9758], ["Sc", 0.8952, 0.8674, 0.9108], ["O", 0.8178, 0.8089, 0.5113], ["O", 0.4824, 0.3331, 0.6619], ["O", 0.1019, 0.6124, 0.6818], ["O", 0.9108, 0.198, 0.8643], ["O", 0.3129, 0.1615, 0.5525], ["O", 0.3264, 0.7295, 0.5148], ["O", 0.2476, 0.5867, 0.7639], ["O", 0.9713, 0.2411, 0.948], ["Sc", 0.3674, 0.3227, 0.8417], ["Sc", 0.5837, 0.5912, 0.5321], ["O", 0.5104, 0.0496, 0.6049], ["Sc", 0.8379, 0.8255, 0.6268], ["O", 0.8958, 0.9344, 0.5839], ["O", 0.5124, 0.226, 0.7415], ["Sc", 0.8549, 0.2204, 0.6439], ["O", 0.0563, 0.9342, 0.7337], ["O", 0.811, 0.9474, 0.8598], ["Sc", 0.648, 0.956, 0.7703], ["Ga", 0.2353, 0.5064, 0.591], ["O", 0.8893, 0.2247, 0.5809], ["Sc", 0.8448, 0.6487, 0.5538], ["O", 0.7318, 0.7525, 0.5841], ["O", 0.8837, 0.4091, 0.9838], ["O", 0.2319, 0.67, 0.5919], ["O", 0.2319, 0.8853, 0.7991], ["Sc", 0.0546, 0.6626, 0.6203], ["Sc", 0.1621, 0.6707, 0.5268], ["Ga", 0.3345, 0.3175, 0.6455], ["O", 0.9936, 0.9962, 0.805], ["O", 0.7308, 0.376, 0.6301], ["O", 0.9737, 0.4546, 0.8083], ["O", 0.7191, 0.2286, 0.9023], ["Ga", 0.6759, 0.5436, 0.7257], ["O", 0.7854, 0.8515, 0.7631], ["O", 0.0898, 0.0277, 0.5623], ["Sc", 0.1165, 0.8053, 0.7001], ["Sc", 0.6109, 0.6954, 0.6308], ["Sc", 0.9266, 0.3443, 0.5382], ["O", 0.0944, 0.4936, 0.612], ["O", 0.8266, 0.2388, 0.5052], ["O", 0.8512, 0.246, 0.7868]]}, "structure_after_r2scan": {"lattice_angstrom": [[11.782, 0.0, 0.0], [0.0, 11.782, 0.0], [0.0, 0.0, 32.863]], "sites_fractional": [["Ga", 0.0123, 0.0296, 0.4513], ["In", 0.25, 0.1999, 0.4405], ["Ga", 0.9912, 0.4944, 0.4427], ["In", 0.2332, 0.7808, 0.4514], ["Ga", 0.5132, 0.9501, 0.4415], ["In", 0.7892, 0.2834, 0.4507], ["Ga", 0.4864, 0.5126, 0.4519], ["In", 0.735, 0.7106, 0.4621], ["As", 0.1196, 0.3574, 0.403], ["As", 0.4131, 0.1087, 0.4026], ["As", 0.1023, 0.8887, 0.4026], ["As", 0.3599, 0.626, 0.4068], ["As", 0.616, 0.3809, 0.4111], ["As", 0.8857, 0.1336, 0.4037], ["As", 0.6392, 0.8418, 0.3997], ["As", 0.8812, 0.6302, 0.4057], ["Ga", 0.999, 0.248, 0.3569], ["In", 0.2527, 0.9995, 0.3585], ["Ga", 0.9991, 0.7526, 0.3586], ["In", 0.2457, 0.4943, 0.3589], ["Ga", 0.5079, 0.2557, 0.3597], ["In", 0.7513, 0.9989, 0.3595], ["Ga", 0.4929, 0.74, 0.3595], ["In", 0.7476, 0.5, 0.3601], ["As", 0.1151, 0.125, 0.3137], ["As", 0.385, 0.375, 0.3137], ["As", 0.1151, 0.625, 0.3137], ["As", 0.385, 0.875, 0.3137], ["As", 0.6151, 0.125, 0.3137], ["As", 0.885, 0.375, 0.3137], ["As", 0.6151, 0.625, 0.3137], ["As", 0.885, 0.875, 0.3137], ["Ga", 0.0, 0.0, 0.2689], ["In", 0.25, 0.25, 0.2689], ["Ga", 0.0, 0.5, 0.2689], ["In", 0.25, 0.75, 0.2689], ["Ga", 0.5, 0.0, 0.2689], ["In", 0.75, 0.25, 0.2689], ["Ga", 0.5, 0.5, 0.2689], ["In", 0.75, 0.75, 0.2689], ["As", 0.1151, 0.375, 0.2241], ["As", 0.385, 0.125, 0.2241], ["As", 0.1151, 0.875, 0.2241], ["As", 0.385, 0.625, 0.2241], ["As", 0.6151, 0.375, 0.2241], ["As", 0.885, 0.125, 0.2241], ["As", 0.6151, 0.875, 0.2241], ["As", 0.885, 0.625, 0.2241], ["Ga", 0.0, 0.25, 0.1793], ["In", 0.25, 0.0, 0.1793], ["Ga", 0.0, 0.75, 0.1793], ["In", 0.25, 0.5, 0.1793], ["Ga", 0.5, 0.25, 0.1793], ["In", 0.75, 0.0, 0.1793], ["Ga", 0.5, 0.75, 0.1793], ["In", 0.75, 0.5, 0.1793], ["As", 0.1151, 0.125, 0.1344], ["As", 0.385, 0.375, 0.1344], ["As", 0.1151, 0.625, 0.1344], ["As", 0.385, 0.875, 0.1344], ["As", 0.6151, 0.125, 0.1344], ["As", 0.885, 0.375, 0.1344], ["As", 0.6151, 0.625, 0.1344], ["As", 0.885, 0.875, 0.1344], ["Ga", 0.0056, 0.0019, 0.0886], ["In", 0.241, 0.2549, 0.0888], ["Ga", 0.9936, 0.5036, 0.0884], ["In", 0.2482, 0.7516, 0.0867], ["Ga", 0.5049, 0.0006, 0.0901], ["In", 0.7429, 0.2538, 0.09], ["Ga", 0.4879, 0.5119, 0.0902], ["In", 0.7529, 0.7495, 0.0884], ["As", 0.1031, 0.3779, 0.0433], ["As", 0.3866, 0.1283, 0.049], ["As", 0.125, 0.8879, 0.0395], ["As", 0.3705, 0.6175, 0.0392], ["As", 0.6101, 0.3936, 0.0486], ["As", 0.8754, 0.1217, 0.0457], ["As", 0.6246, 0.8828, 0.0436], ["As", 0.882, 0.6243, 0.0419], ["Ga", 0.9496, 0.2768, 0.0049], ["In", 0.3027, 0.9822, 0.9976], ["Ga", 0.0109, 0.7469, 0.9995], ["In", 0.218, 0.4959, 0.9879], ["Ga", 0.4624, 0.2949, 0.0125], ["In", 0.7966, 0.9617, 0.9977], ["Ga", 0.5085, 0.7462, 0.0051], ["In", 0.7247, 0.511, 0.9951], ["O", 0.5895, 0.5854, 0.7776], ["O", 0.6417, 0.0438, 0.7214], ["O", 0.0714, 0.2673, 0.5322], ["O", 0.2541, 0.7231, 0.6932], ["O", 0.568, 0.5399, 0.5918], ["O", 0.0426, 0.8346, 0.9003], ["Sc", 0.592, 0.9981, 0.6649], ["O", 0.2924, 0.3016, 0.4893], ["O", 0.8374, 0.0192, 0.9398], ["O", 0.9643, 0.0854, 0.6493], ["O", 0.4073, 0.4868, 0.7262], ["Ga", 0.0831, 0.3535, 0.7891], ["Ga", 0.8401, 0.1603, 0.9173], ["O", 0.5198, 0.0024, 0.8694], ["O", 0.5336, 0.2643, 0.5706], ["Ga", 0.3945, 0.6611, 0.8746], ["Sc", 0.6855, 0.2011, 0.7471], ["Ga", 0.4628, 0.7754, 0.4932], ["Sc", 0.9682, 0.5586, 0.7504], ["Sc", 0.361, 0.7597, 0.5746], ["Sc", 0.3344, 0.8383, 0.6583], ["O", 0.0622, 0.1997, 0.7744], ["Ga", 0.9341, 0.2443, 0.7434], ["Sc", 0.1659, 0.4641, 0.8823], ["O", 0.1094, 0.7937, 0.4987], ["Sc", 0.6717, 0.8582, 0.5425], ["O", 0.0031, 0.8025, 0.65], ["Ga", 0.9592, 0.3979, 0.9358], ["O", 0.73, 0.5831, 0.5105], ["Sc", 0.1622, 0.7292, 0.9101], ["Ga", 0.6036, 0.1284, 0.5864], ["O", 0.1954, 0.3813, 0.824], ["Sc", 0.2521, 0.5571, 0.7082], ["O", 0.4118, 0.1745, 0.8211], ["O", 0.1058, 0.4535, 0.9394], ["O", 0.4195, 0.9648, 0.6837], ["O", 0.4841, 0.2865, 0.8882], ["Ga", 0.494, 0.3579, 0.7187], ["O", 0.8246, 0.2026, 0.7085], ["O", 0.2651, 0.3243, 0.8961], ["Sc", 0.3875, 0.3266, 0.5389], ["O", 0.6234, 0.59, 0.6794], ["O", 0.6064, 0.8172, 0.8189], ["O", 0.67, 0.4625, 0.9336], ["O", 0.6723, 0.0911, 0.8028], ["O", 0.5808, 0.8929, 0.4906], ["O", 0.2885, 0.1489, 0.6446], ["Sc", 0.8428, 0.0865, 0.826], ["Sc", 0.1475, 0.3862, 0.4983], ["O", 0.0068, 0.6916, 0.5611], ["O", 0.6638, 0.3276, 0.8361], ["O", 0.8663, 0.4642, 0.5652], ["O", 0.5495, 0.6538, 0.4715], ["Ga", 0.6091, 0.3207, 0.9259], ["Sc", 0.4476, 0.9224, 0.9208], ["O", 0.349, 0.0609, 0.9413], ["O", 0.8748, 0.614, 0.6255], ["O", 0.3011, 0.9046, 0.5978], ["O", 0.1855, 0.9383, 0.6699], ["Sc", 0.4104, 0.568, 0.7804], ["O", 0.5255, 0.2456, 0.9648], ["O", 0.383, 0.8748, 0.4588], ["O", 0.3456, 0.3851, 0.5999], ["O", 0.6835, 0.1209, 0.6353], ["O", 0.5221, 0.7482, 0.5473], ["O", 0.4336, 0.4521, 0.8205], ["O", 0.7617, 0.5415, 0.8362], ["O", 0.4168, 0.8514, 0.9764], ["O", 0.1421, 0.0962, 0.476], ["Ga", 0.8406, 0.4557, 0.6208], ["O", 0.2341, 0.3923, 0.6788], ["Sc", 0.0657, 0.4142, 0.6724], ["Sc", 0.6012, 0.4835, 0.8347], ["O", 0.3479, 0.8151, 0.8873], ["Sc", 0.911, 0.6101, 0.8602], ["Sc", 0.7289, 0.697, 0.7952], ["O", 0.3345, 0.3489, 0.9832], ["O", 0.538, 0.6055, 0.8762], ["O", 0.8952, 0.8279, 0.9744], ["O", 0.9373, 0.4431, 0.8837], ["O", 0.9308, 0.9936, 0.4969], ["O", 0.6002, 0.8243, 0.9131], ["Sc", 0.9847, 0.8631, 0.5318], ["Sc", 0.5641, 0.3848, 0.6161], ["O", 0.478, 0.4523, 0.5056], ["O", 0.1019, 0.6335, 0.8564], ["O", 0.4558, 0.9651, 0.7791], ["O", 0.6836, 0.0253, 0.5542], ["Ga", 0.2848, 0.0497, 0.6899], ["O", 0.6453, 0.3796, 0.732], ["O", 0.8864, 0.7248, 0.8166], ["O", 0.9284, 0.3542, 0.6495], ["Ga", 0.1473, 0.1265, 0.5338], ["O", 0.2819, 0.5848, 0.901], ["Sc", 0.1736, 0.7059, 0.8042], ["Sc", 0.9298, 0.8496, 0.7776], ["Sc", 0.8422, 0.0773, 0.5437], ["O", 0.6735, 0.8486, 0.6518], ["O", 0.3589, 0.701, 0.819], ["O", 0.123, 0.6807, 0.9672], ["Sc", 0.656, 0.6574, 0.9178], ["O", 0.2349, 0.4748, 0.5376], ["Ga", 0.3416, 0.0586, 0.5966], ["Sc", 0.3817, 0.8755, 0.8236], ["O", 0.8186, 0.6979, 0.9021], ["O", 0.8068, 0.5927, 0.7453], ["O", 0.0467, 0.7173, 0.7595], ["O", 0.2682, 0.0926, 0.743], ["O", 0.9211, 0.3883, 0.4758], ["Ga", 0.6432, 0.8987, 0.8656], ["O", 0.0945, 0.5468, 0.481], ["O", 0.4374, 0.7336, 0.6286], ["O", 0.0189, 0.3821, 0.7332], ["Sc", 0.1212, 0.024, 0.7773], ["Sc", 0.0434, 0.9726, 0.6231], ["Ga", 0.4089, 0.1128, 0.7693], ["Sc", 0.3648, 0.2392, 0.9349], ["Sc", 0.5757, 0.1712, 0.8529], ["Sc", 0.8361, 0.3602, 0.8363], ["O", 0.6158, 0.6582, 0.9772], ["Sc", 0.885, 0.8622, 0.9116], ["O", 0.8157, 0.7912, 0.5142], ["O", 0.4746, 0.3206, 0.6647], ["O", 0.0698, 0.5775, 0.6928], ["O", 0.8863, 0.2043, 0.8654], ["O", 0.2946, 0.1529, 0.555], ["O", 0.3196, 0.7147, 0.5133], ["O", 0.2349, 0.5831, 0.7667], ["O", 0.9523, 0.2391, 0.9477], ["Sc", 0.351, 0.3187, 0.8437], ["Sc", 0.5752, 0.5756, 0.5328], ["O", 0.4914, 0.0372, 0.6072], ["Sc", 0.8252, 0.8082, 0.6285], ["O", 0.8913, 0.9118, 0.5858], ["O", 0.4983, 0.2178, 0.7437], ["Sc", 0.8397, 0.2, 0.6441], ["O", 0.0486, 0.9286, 0.7373], ["O", 0.7888, 0.9526, 0.8631], ["Sc", 0.6302, 0.9468, 0.7715], ["Ga", 0.235, 0.4946, 0.5925], ["O", 0.8717, 0.2021, 0.581], ["Sc", 0.8394, 0.6335, 0.5544], ["O", 0.7232, 0.7321, 0.5859], ["O", 0.8771, 0.4112, 0.9842], ["O", 0.2255, 0.6557, 0.5903], ["O", 0.2194, 0.8833, 0.8043], ["Sc", 0.0438, 0.6476, 0.6211], ["Sc", 0.1543, 0.6487, 0.5263], ["Ga", 0.3271, 0.302, 0.6486], ["O", 0.9715, 0.9937, 0.8067], ["O", 0.7187, 0.3646, 0.6296], ["O", 0.9667, 0.4573, 0.803], ["O", 0.6894, 0.1974, 0.9065], ["Ga", 0.6689, 0.5346, 0.7279], ["O", 0.7676, 0.8435, 0.7619], ["O", 0.0814, 0.01, 0.5624], ["Sc", 0.0996, 0.8004, 0.7028], ["Sc", 0.5973, 0.6808, 0.6317], ["Sc", 0.9038, 0.3181, 0.538], ["O", 0.0969, 0.4844, 0.616], ["O", 0.8004, 0.2102, 0.507], ["O", 0.8324, 0.2435, 0.787]]}, "definitions": "The barrier for holes is the channel's valence edge less the insulator's, and that for electrons is the insulator's conduction edge less the channel's. By our own rule, the glass's valence edge passes over one filled level for every 20 anions, which in oxides usually puts it 0.2 to 0.7 eV under the highest, and with nitrogen can put it further. Its conduction edge passes over up to as many empty levels that are spread over fewer than ten atoms.", "run_times": ["r²SCAN and HSE06 on the channel's crystal in our DFT code (8 atoms): 279 s on 16 vCPUs (AMD EPYC).", "melt, quench and vibrations of the glass with PET-MAD, 6 runs (110 atoms): 2,546 to 2,725 s each on 4 vCPUs (Intel Xeon).", "r²SCAN relaxation of the glass in our DFT code, 6 runs (110 atoms): 106 to 721 s each on 16 vCPUs (AMD EPYC, Intel Xeon).", "levels of the glass in our DFT code, once with HSE06 and twice with dielectric-dependent PBE0, 6 runs (110 atoms): 258 to 551 s each on 16 vCPUs (AMD EPYC, Intel Xeon).", "melt and quench of the insulator on the channel with PET-MAD, 10 runs (250 atoms): 1,109 to 1,660 s each on 16 vCPUs (AMD EPYC).", "r²SCAN relaxation of the stack in our DFT code, 10 runs (250 atoms): 222 to 806 s each on 16 vCPUs (AMD EPYC, Intel Xeon)."]}